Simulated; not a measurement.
{"formula": "Y2MgVO6", "space_group": "C2/m", "property": "Bader charges", "method": {"name": "r²SCAN+U (U = 1 eV on V), with Bader's analysis of the density", "program": "our DFT code", "known_error": "In our tests on over 100 crystals, our DFT code's and VASP's mean charges of an element differed by 0.01 e in the median, and by about 0.3 e at most, in perchlorates, where our DFT code's match a calculation with all the electrons."}, "notes": ["A Bader charge is not an oxidation state: in a salt it's usually smaller, and in an alloy it also counts how the atoms share the space.", "Our own script averages the atoms' charges, and gives any maximum of the density on a bond between two like atoms of a non-metal or metalloid to those atoms.", "The remaining notes are on the crystal's structure and ground state.", "r²SCAN+U can choose the wrong magnetic order, or give one to a crystal that really has none.", "A U can give moments to a compound with one d electron that really has none, as it does the metal SrVO₃, and VO₂, whose ions really pair."], "values": {"mean_charges_e": {"Y": 2.23, "Mg": 1.75, "V": 2.21, "O": -1.4}, "mean_basin_volumes_Å3": {"Y": 12.6, "Mg": 4.3, "V": 6.6, "O": 12.6}}, "structure": {"cell": {"a": 9.347, "b": 5.411, "c": 5.407, "beta": 125.19}, "sites": [["Y", "4i", 0.2503, 0, 0.7779], ["Mg", "2a", 0, 0, 0], ["V", "2d", 0, 0.5, 0.5], ["O", "4i", 0.2658, 0, 0.3783], ["O", "8j", 0.065, 0.2533, 0.8106]], "relaxed_in": "r²SCAN+U (U = 1 eV on V)", "starting_structure": "a calculated one from the Alexandria database"}, "ground_state": {"method": "r²SCAN+U", "program": "our DFT code", "energy_above_hull_meV_per_atom": 58, "magnetic_order": "antiferromagnetic"}, "run_times": {"this_property": ["Our DFT code, r²SCAN+U single point with Bader charges (20 atoms, 192 k-points, spin-polarised): 39 s on 16 vCPUs (AMD EPYC)."]}}